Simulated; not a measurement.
{"formula": "TaO2F", "space_group": "Imma", "property": "band gap", "method": {"name": "HSE06, without phonons or spin–orbit coupling, but for the values that name the coupling", "program": "dft"}, "notes": ["The change that spin–orbit coupling makes to the gap is from HSE06 made self-consistent with it."], "values": {"band_gap_eV": 4.09, "gap_type": "direct", "valence_top_at": "Γ", "conduction_bottom_at": "Γ", "least_direct_gap_eV": 4.09, "band_gap_with_spin_orbit_eV": 3.97, "least_direct_gap_with_spin_orbit_eV": 3.97}, "measured": ["Measured on TaO2F (perovskite-type with empty A site, Pm-3m): band gap 4.1 eV (powder, diffuse reflectance).", "Measured on TaO2F (Pm-3m): optical gap 4.1 eV (powder, diffuse reflectance)."], "structure": {"cell": {"a": 5.615, "b": 7.666, "c": 5.637}, "sites": [["Ta", "4e", 0, 0.25, 0.0288], ["O", "4a", 0, 0, 0], ["O", "4c", 0.25, 0.25, 0.25], ["F", "4d", 0.25, 0.25, 0.75]], "relaxed_in": "r²SCAN", "starting_structure": "a calculated one from the Open Quantum Materials Database"}, "ground_state": {"method": "r²SCAN", "program": "dft", "energy_above_hull_meV_per_atom": 38, "band_gap_eV": 3.04, "band_gap_with_spin_orbit_eV": 2.92, "magnetic_order": "none"}, "notes_on_the_results": {"notes": ["The remaining notes are on the crystal's structure and ground state.", "The crystal lies 38 meV per atom above another structure of this formula, one from our own calculations in space group P3_121."], "on_the_method": {"known_error": "In our tests on 35 oxides of early transition metals to which it gave over 4 eV, HSE06's gap was always wider than the measured one, mostly an edge of absorption, by 1.0 eV on average."}}, "run_times": {"this_property": ["HSE06 single point with band energies (8 atoms, 48 k-points, bands at 6 k-points): 8 s on 16 vCPUs (AMD EPYC).", "HSE06 single point (8 atoms, 3×3×3 k-mesh): 6 s on 16 vCPUs (AMD EPYC).", "HSE06+SOC single point (8 atoms, 3×3×3 k-mesh): 15 s on 16 vCPUs (AMD EPYC).", "Together these used 7.7 vCPU-minutes."]}}